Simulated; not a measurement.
{"fragment": "CHOH", "formula": "CH2O", "covered_by": "hfac*, 3 in the cell, or 1.9 a nm²", "abbreviations": {"hfac": "hexafluoroacetylacetonate, C5HO2F6"}, "face": "Ir(111)", "about": "Part of a network of reactions for the thermal atomic layer deposition of Ir on itself. The slab was cut from the crystal at rev-vdW-DF2's lattice (a = 3.859 Å), and is 11.1 Å thick, with its lowest 67% of atoms held. In rev-vdW-DF2's tests of this slab with Cl, CO and an adatom, a finer k-mesh than the energies' moved an energy of adsorption by up to 0.02 eV (1.0%), a wider cell (where the site was the same) by 0.05 eV (2.3%), and more held layers by 0.06 eV (2.9%), where the percentages are of those energies' mean size.", "method": "Plane-wave PAW DFT in our DFT code. rev-vdW-DF2 made the structures and vibrations, from starts that learned potentials proposed, and r²SCAN+rVV10, optB88-vdW and RPBE are single points on those structures. optB88-vdW is close kin to rev-vdW-DF2, so their agreement shows little. RPBE has no dispersion, so it binds large fragments too weakly, to the slab and to each other. A star marks what is adsorbed. Energies are electronic, with no zero-point energy unless they say so. PET-MAD ran with D3 dispersion. The slab is Ir150, with its lowest 100 atoms held, in a cell of 1.61 nm² by 30 Å, with a dipole correction. Its k-mesh is 2×2 shifted for structures and 3×3 shifted for energies, which are extrapolated from a Gaussian smearing of 0.2 eV. Each energy had a search for lower electronic states. rev-vdW-DF2's also tested for a magnet, and the other methods have spin only where it found one. In a bond or a structure the slab's atoms are marked (s) and the layer's (l), and z is from the slab's highest atom under the layer alone. Atoms count as bonded within 1.22 times the sum of their covalent radii plus 0.1 Å, and hollows of different stacking aren't told apart. Wavenumbers are with the slab held still, so by the reduced mass the stretch of a bond to one of its atoms is too low, by up to about half where that atom is much the lighter. The layer is held still too, so the stretch of a heavy atom's bond to one of its light atoms can be several times too low. The layer's copies are spectators, and whatever the equation names is added to them. Every structure has that same count, which stay whole on the slab but are arranged anew, and its energy is taken against the layer alone, as its own search arranged it, which needn't be the lowest way. What is added can squeeze the spectators into the rest of a small cell, which can cost more than on a wide face at this coverage. Only a metal atom that is added, bare or in a complex, may bond to spectators, and not if one of its ligands is their like. Any other bond to one counts as another species, and so as another step. Whether such a layer would form, or last at a process's temperature, isn't tested here.", "the_layer_alone_in_rev-vdW-DF2": {"copies_by_their_bonds": {"C to 1 Ir (×2); O to 1 Ir (×2)": 3}}, "known_errors": ["Against 9 binding energies of H, O and small molecules on Ru, Rh and Ir, derived from measurements, the mean absolute error was 0.33 eV (29% of the mean size) in rev-vdW-DF2, 0.49 (43%) in r²SCAN+rVV10, 0.33 (29%) in optB88-vdW and 0.29 (25%) in RPBE. In rev-vdW-DF2, all of them were too strong. RPBE's error is mostly that of NH₃ and two alkanes, which it binds too weakly or not at all. In rev-vdW-DF2, 7 differences between them of over 0.2 eV (0.61 on average) were 25% off, and 100% had the right sign. So rev-vdW-DF2 missed our pass mark (0.2 eV and 25%, with differences under 50% off and 85% right in sign). Trends between faces are barely tested. No measured case had a halogen, a precursor or a large ligand, or was on Mo or a compound.", "That check is of clean faces. Among spectators only two values were checked, water's binding among O on Ru and CO's barrier to burning among O on Rh (with 0.44 of a layer, against the measured 0.5), and the mean absolute error was 0.18 eV (20% of the mean size) in rev-vdW-DF2, 0.33 (37%) in r²SCAN+rVV10, 0.18 (21%) in optB88-vdW and 0.27 (30%) in RPBE. These are too few for a pass.", "A lower arrangement may exist. A fragment that is no step's reactant has seldom had such a start.", "Of 161 random states and tops on covered faces, a search twice as long from another seed found one lower by over 0.1 eV for 29 (18%), by 1.12 eV at most, and only a higher one for 25. It found one for 1 of the 2 that had none.", "In 14 random cases with no spin in the narrower cells, VASP's r²SCAN+rVV10 gave the saddles' heights over their two ends within 0.008 eV of this program's on average (1.0% of their mean size), and 0.04 eV at worst."], "search": "The learned potential PET-MAD relaxed 73 starts, and then 32 changes to the lowest. Some were set aside, as it bonded to a spectator (9 starts); it broke up (3 starts). Another learned potential relaxed the lowest again. DFT relaxed 4 of the proposed structures.", "reaction": "CH4(g) + H2O(g) → CHOH* + 2 H2(g)", "its_energy_eV": {"covered": {"rev-vdW-DF2": 0.87, "r²SCAN+rVV10": 0.75, "optB88-vdW": 0.83, "RPBE": 2.11, "range": "1.36 eV, 119% of their mean size (0.12 eV without RPBE)", "signs": "agree"}, "clean": {"rev-vdW-DF2": 0.93, "r²SCAN+rVV10": 0.97, "optB88-vdW": 0.92, "RPBE": 1.55}}, "rise_from_the_clean_face_eV": {"rev-vdW-DF2": -0.06, "r²SCAN+rVV10": -0.21, "optB88-vdW": -0.08, "RPBE": 0.56, "range": "0.77 eV, 338% of their mean size (0.15 eV without RPBE)", "signs": "differ, but only by RPBE's"}, "in_rev-vdW-DF2": {"bonded": "C to 1 Ir", "bonded_on_the_clean_face": "C to 1 Ir", "bonds_to_the_slab_Å": {"C1–Ir(s)": [1.93]}, "own_bonds_Å": {"C1–H2": 1.11, "C1–O3": 1.29, "O3–H4": 1.03}, "bader_charge_e": 0.26, "bader_charges_e": {"C1": 0.61, "H2": 0.13, "O3": -1.11, "H4": 0.63}, "work_function_eV": {"the_layer_alone": 6.14, "with_it": 6.03}, "wavenumbers_cm-1": "99 205 277 367 622 829 1071 1285 1361 1418 2542 2931", "to_the_nearest_spectators_Å": ["H4–O(l) 1.52", "C1–H(l) 2.42", "C1–O(l) 2.93"], "structure_Å": "C1 0.00 0.00 2.05; H2 0.33 -0.95 2.51; O3 -0.46 0.81 2.94; H4 -0.82 1.70 2.57; Ir(s) 0.16 0.15 0.13; O(l) -1.28 2.96 1.85; H(l) 2.35 -0.10 2.63; O(l) -1.32 -2.61 1.92"}, "notes": ["Some of the clean face's values are from a cell of another width."], "run_times": ["a search for a fragment's layers with the learned potential PET-MAD (234 atoms): 5,997 s on 16 vCPUs (AMD EPYC).", "anneals by molecular dynamics, and relaxations with a learned potential, and not DFT (192 atoms): 169 s on one shared H100.", "relaxations with a learned potential, and not DFT, 2 runs (192 to 196 atoms): 2 to 3 s each on one shared H100.", "rev-vdW-DF2 relaxation of a slab in our DFT code, 8 runs (192 to 196 atoms): 393 to 861 s each on 16 vCPUs (AMD EPYC, Intel Xeon).", "a run of our DFT code that needed more memory, 3 runs (192 to 196 atoms): 425 to 481 s each on 16 vCPUs (AMD EPYC).", "a run of our DFT code that needed more memory (192 atoms): 1,212 s on 32 vCPUs (AMD EPYC).", "rev-vdW-DF2 single point on a slab in our DFT code, with a search for lower electronic states (192 atoms): 1,584 s on 60 vCPUs (Intel Xeon).", "a search for a fragment's poses with the learned potential PET-MAD (154 atoms): 372 s on 16 vCPUs (Intel Xeon).", "a search for a fragment's poses among spectators with the learned potential PET-MAD (196 atoms): 1,274 s on 16 vCPUs (AMD EPYC).", "rev-vdW-DF2 single point on a slab in our DFT code, with a search for lower electronic states, 2 runs (192 to 196 atoms): 877 to 1,171 s each on 32 vCPUs (AMD EPYC).", "r²SCAN+rVV10 single point on a slab in our DFT code, with a search for lower electronic states, 2 runs (192 to 196 atoms): 1,039 to 1,754 s each on 16 vCPUs (AMD EPYC, Intel Xeon).", "optB88-vdW single point on a slab in our DFT code, with a search for lower electronic states, 2 runs (192 to 196 atoms): 302 to 357 s each on 16 vCPUs (AMD EPYC).", "RPBE single point on a slab in our DFT code, with a search for lower electronic states, 2 runs (192 to 196 atoms): 295 to 304 s each on 16 vCPUs (AMD EPYC).", "rev-vdW-DF2 single point on a slab in our DFT code, with a search for lower electronic states (192 atoms): 203 s on 16 vCPUs (AMD EPYC).", "rev-vdW-DF2 force constants of an adsorbate by finite differences in our DFT code (196 atoms): 1,694 s on 16 vCPUs (Intel Xeon)."]}